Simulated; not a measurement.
{"formula": "MgGa2SiN4", "space_group": "I-42m", "property": "point defect", "of": {"defect": "Mg on Ga's site"}, "method": {"name": "r²SCAN supercell at one k-point, searched from several starting structures in PBEsol, relaxed in VASP, given its energies by single points in our DFT code, corrected for its size, and set against HSE06's band edges", "program": "VASP 6.6.1 for the supercells' structures, with our DFT code for their energies, our DFT code for the band edges and the permittivity, and pydefect 0.10.1 for the correction", "known_error": "This sort of defect wasn't checked systematically, but donors' levels deeper than 0.1 eV were 0.4 eV from measured ones on average, and anion vacancies' 0.6 eV, and localised holes were up to 0.8 eV too deep; formation energies were 0.5 eV off for Schottky and Frenkel pairs, nearly all in halides, and a like calculation of neutral oxygen vacancies was 0.8 eV off. All those tests but the oxygen vacancies' had VASP's energies for the supercells, and not our DFT code's. The cells weren't relaxed again in our DFT code, which would usually change the energies only slightly. A capture's relaxation and emission peak are more sensitive to that."}, "notes": ["Charges from +3 to −1 were calculated, in a supercell of 80 atoms whose images lie 9.6 Å apart. There, at one mean-value k-point, away from Γ, VASP relaxed 17 defect structures with PBEsol, and then, with r²SCAN, the best at each charge that the defect held. A relaxation stops, often at its first step in the second functional, once it is predicted to gain under 4 meV more in the first or 8 meV in the second, and that gain is counted. One that runs out of steps may have up to 50 meV left. The size correction (after Kumagai and Oba) uses a static permittivity of 8.8 to 9.5 by axis.", "The remaining notes are on the crystal's structure and ground state.", "The gap in r²SCAN is typically 20 to 30% too narrow, by our tests."], "caution": "Some of these results are doubtful; see the notes after them.", "values": {"host_band_gap_eV": 4.19, "stable_charges": [0, -1], "further_charges_may_be_stable": true, "transition_levels": [{"charges": "0/-1", "above_valence_band_eV": 0.78, "below_conduction_band_eV": 3.41, "kind": "hole localised at the defect"}], "formation_energy_with_fermi_level_at_valence_band_top_eV": {"0": 2.05, "-1": 2.83}, "formation_energy_with_fermi_level_in_mid_gap_eV": 0.74, "growth_for_these_energies": {"favours_the_defect": "most", "chemical_potentials_from_elements_at_0_K_eV": {"Mg": -0.85, "Ga": -0.28}, "in_equilibrium_with": ["the phases into which the crystal would decompose, in its place", "N₂ gas at 1000 K and 1 bar", "solid GaN from the Materials Project", "solid Mg₃N₂ from the Materials Project"]}, "opposite_growth": {"chemical_potentials_from_elements_at_0_K_eV": {"Mg": -1.61, "Ga": 0.0}, "in_equilibrium_with": ["the phases into which the crystal would decompose, in its place", "elemental Ga", "solid GaN from the Materials Project", "solid MgSiN₂ from the Materials Project", "solid Si₃N₄ from the Materials Project"], "adds_to_formation_energy_eV": 1.04}, "unpaired_electrons": {"0": 1, "-1": 0}, "capture_of_a_carrier": {"charge_before": 0, "captures": "electron", "zero_phonon_line_eV": 3.41, "relaxation_energy_eV": 0.58, "mean_phonon_energy_meV": 74, "huang_rhys_factor": 7.8, "classical_barrier_to_nonradiative_capture_eV": 3.44, "emission_peak_if_radiative_eV": 2.83, "emission_width_at_300_K_eV": 0.52}}, "structure": {"cell": {"a": 4.538, "c": 8.505}, "sites": [["Mg", "2a", 0, 0, 0], ["Ga", "4d", 0, 0.5, 0.25], ["Si", "2b", 0, 0, 0.5], ["N", "8i", 0.2211, 0.2211, 0.3793]], "relaxed_in": "r²SCAN", "starting_structure": "a calculated one from the Alexandria database"}, "ground_state": {"method": "r²SCAN", "program": "our DFT code", "energy_above_hull_meV_per_atom": 29, "magnetic_order": "none"}, "notes_on_the_results": {"notes": ["Aligned by the mean electrostatic potential, HSE06's valence-band top lies 0.64 eV below r²SCAN's, and its conduction-band bottom 0.23 eV above r²SCAN's, whose gap is 3.32 eV with the supercell's settings. Unless it is said below, a deep level stays put while those edges move, so its depth changes by that edge's shift.", "The formation energies and levels are from single points in our DFT code with r²SCAN, at the same k-point, on the structures that VASP relaxed: the perfect cell's and the defect's at charges of +3, +2, +1, 0 and −1, and also as the trapped hole distorts it. The elements' energies are our DFT code's too, as the chemical potentials are. The structures, the spins, the orbitals that decide which states count and the relaxation that follows a capture are VASP's. So are r²SCAN's own gap and band edges above.", "At the level (0/−1) the hole is localised on a single N (one with 1 Ga, 2 Mg and 1 Si neighbours). Its energy is taken from the orbital that it empties, in the distorted cell with that orbital filled, since r²SCAN would spread it out, and moves with the valence-band top from r²SCAN to HSE06. It isn't known whether the defect can turn positive, since no starting structure put a second hole into the first one's distortion.", "At a charge of −1, it has 4 N at 2.04 Å, where Ga had 4 N at 1.95 Å. At a charge of 0 the defect has the localised hole. 54% of its orbital is on one N, with 10% on another N nearby. The first N's bond to Si, of 1.71 Å, lengthens by 0.05 Å, its bond to Ga, of 1.91 Å, lengthens by 0.05 Å, and its 2 bonds to Mg, of 2.03 Å, lengthen by 0.09 Å.", "These energies put the crystal 29 meV per atom above its competing phases of other formulas, which is within the functional's error, so it is taken as level with them, which narrows the chemical potentials' range or fixes them.", "At a charge of 0 the defect can capture an electron from the conduction-band bottom, which frees 3.41 eV. The atoms then move, by 1.2 amu^½ Å in mass-weighted distance, and give 0.58 eV to phonons, so the emission peaks at 2.83 eV. Of that relaxation, 0.19 eV is the correction for the cell's size, mostly for the ions' polarisation beyond it. The motion and its forces are only those within the cell. By the forces that set off that motion, the phonons' mean energy is 74 meV, and so the Huang–Rhys factor is 7.8. That makes the band 0.49 eV wide at half its height in the cold, and 0.52 eV at 300 K. The two states' parabolas cross 3.4 eV up, which is the classical barrier to capture without light. Any error in HSE06's gap passes into these energies. Stiff modes rule the phonons' mean energy, so the Huang–Rhys factor is a lower bound. In our tests in GaN, this method's emission peaks were 0.15 to 0.9 eV too low.", "With the Fermi level at the valence-band top, the formation energy is 3.57 eV at a charge of +3 and 3.27 eV at +2. By these runs those charges are never stable, and in a larger cell the defect may not keep them.", "N₂ is taken as no richer than at 1000 K and 1 bar, and all else is at 0 K. With the Fermi level less than 1.36 eV below the conduction-band bottom its energy is below zero, so it would form until it had pushed the Fermi level back.", "Only the nearest neighbours are listed, so longer bonds may be left out. HSE06 often makes so wide a gap too narrow, by a few tenths of an eV or, in the widest, by over 2 eV, so levels may lie further from one edge or both than is given, and one just inside the true gap may be missed. The edges' error also passes into the formation energies of charged states, and of those with a shallow or localised carrier."]}, "run_times": {"this_property": ["Our DFT code, r²SCAN single point, 8 runs: from 7 s (8 atoms, 5×5×5 k-mesh) to 55 s (80 atoms, 1 k-point, spin-polarised, charged cell) on 4 vCPUs, summing to 3.5 min.", "Our DFT code, HSE06 single point with band energies (8 atoms, 75 k-points, bands at 3 k-points): 24 s on 16 vCPUs (AMD EPYC).", "Our DFT code, r²SCAN single point with band energies, 2 runs (8 atoms, 245 k-points): 8 s (bands at 4 k-points) and 8 s (bands at 20 k-points) on 4 vCPUs.", "Our DFT code, r²SCAN DFPT Γ-point phonons, permittivity and Born charges with their ground state (8 atoms, 5×5×5 k-mesh, further k-points of its own for the field's response): 4 s on one H100 GPU.", "pydefect, finite-size charge corrections, 24 runs: 2 to 4 s each on 4 vCPUs, summing to 54 s.", "Its runs, timed or not, include those on the perfect crystal, and any on an element, but not those behind its hull of competing phases."]}}